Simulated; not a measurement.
{"formula": "LaAu", "space_group": "Pnma", "property": "relaxed structure and ground state", "method": {"name": "PBEsol", "program": "VASP 6.6.1", "in_general": "The crystal is relaxed with density functional theory in VASP, a plane-wave PAW code, using PBEsol, a GGA functional, with spin. DFT starts from a learned potential's guess (PET-MAD or PET-OMat) where that lies near the starting structure, and from the starting structure too where the guess goes far. A few collinear magnetic orders are tried wherever a moment survives, and the relaxation keeps the starting symmetry unless such an order lowers it. All this is at 0 K, for perfectly ordered crystals, without zero-point energy, spin–orbit coupling, a Hubbard U or long-range dispersion forces. VASP gives the energies, forces and stresses, and our own optimiser moves the atoms and the cell, with the stress corrected for the finite cutoff."}, "values": {"volume_Å3_per_atom": 26.45, "density_g_per_cm3": 10.54, "formation_energy_eV_per_atom": -0.791, "band_gap_eV": 0.0, "magnetic_order": "none"}, "structure": {"cell": {"a": 7.518, "b": 4.803, "c": 5.861}, "sites": [["La", "4c", 0.1856, 0.25, 0.1409], ["Au", "4c", 0.0403, 0.25, 0.6465]], "relaxed_in": "PBEsol", "starting_structure": "a calculated one from the Materials Project", "before_relaxation": {"space_group": "Pnma", "cell": {"a": 7.651, "b": 4.894, "c": 5.885}, "sites": [["La", "4c", 0.1878, 0.25, 0.147], ["Au", "4c", 0.0399, 0.25, 0.6513]]}}, "notes_on_the_results": {"notes": ["Relaxed LaAu: space group Pnma, 8 atoms in the primitive cell, 26.45 Å³ per atom, 10.54 g/cm³", "Neighbours: La has 7 Au at 3.10 to 3.19 Å and 8 La (4 at 3.91, 2 at 3.97 and 2 at 4.03 Å). Au has 2 Au at 3.01 Å and 7 La at 3.10 to 3.19 Å.", "Formation energy: −0.791 eV per atom, from double hcp La (space group P6_3/mmc) and fcc Au (space group Fm-3m).", "Magnetism: no moments. No lower state came from starting with parallel spins.", "Band gap (PBEsol): none, so it is a metal. The density of states at the Fermi level, averaged over about 0.1 eV, is 0.70 per eV per atom."]}, "run_times": {"this_calculation": ["VASP, PBEsol single point, 4 runs (8 atoms): from 50 s (120 k-points, light settings) to 3.0 min (240 k-points) on 16 vCPUs, summing to 6.2 min.", "The learned potential PET-OMat, finite-difference Hessian to precondition DFT's relaxation (8 atoms): 11 s on 4 vCPUs (AMD EPYC).", "VASP, PBEsol relaxation (8 atoms, 90 k-points, 4 steps): 3.8 min on 16 vCPUs (Intel Xeon).", "VASP, PBEsol single point with band energies (8 atoms, 224 k-points, bands at 116 k-points): 6.7 min on 16 vCPUs (Intel Xeon).", "Together these used 4.5 vCPU-hours."]}}